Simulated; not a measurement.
{"formula": "Ba3ZrTi2O9", "space_group": "P-3m1", "property": "orbital make-up of the electronic states", "method": {"name": "r²SCAN, with Löwdin's projections of the states", "program": "our DFT code", "known_error": "In our tests on 61 crystals, our DFT code and VASP agreed within 0.05 eV on a centre and 1 point on a share nine times in ten, but another choice of orbitals often changes a share by 10 to 60% of itself, and typically moves a centre by 0.1 eV, or by 0.3 for an early metal's d and 0.7 for a metal's p."}, "notes": ["Our DFT code projects the states on free atoms' orbitals, made orthogonal by Löwdin's method, and our own script averages over energy, so counts and shares are approximate.", "A shell's centre is the mean energy of the middle 80% of its filled states, over all its element's atoms, and its marks are the means around their 10% and 90% points. Its count includes its share of the bonds, so a formally empty shell has one too.", "What a shell has below the lowest energy that is counted, as in the 2s bands of N, O and F, is left out, so its count can be short.", "Energies are from the valence-band top, and states are counted down to −12 eV, or −17 for Ba 5p. A shell may have gaps between its marks, so its centre is a mean and needn't be a level. Weight in a distant band can pull a mark far out, and the centre too.", "The shares of the highest filled and the lowest empty state are means over any states that are degenerate with them. Those within 0.3 eV can differ, since a flatter band nearby can outweigh that state.", "The rest of the states lies in shells that aren't named, such as most elements' outer s, or in no orbital, as between the atoms. Most metals' empty p shells aren't projected on, so their neighbours' counts and shares take in part of that weight.", "The empty d shell of Ba is projected on for the shares, and not for the counts.", "The d shell of Ba is wide enough to take in part of the neighbours' states, so its weight in the filled states can be too high.", "These states are calculated without spin–orbit coupling, which would split Ba 5p.", "The remaining notes are on the crystal's structure and ground state.", "The gap in r²SCAN is typically 20 to 30% too narrow, by our tests."], "structure": {"cell": {"a": 5.742, "c": 7.042}, "sites": [["Ba", "1a", 0, 0, 0], ["Ba", "2d", "1/3", "2/3", 0.3275], ["Zr", "1b", 0, 0, 0.5], ["Ti", "2d", "1/3", "2/3", 0.8375], ["O", "3e", 0.5, 0, 0], ["O", "6i", 0.1719, 0.8281, 0.674]], "relaxed_in": "r²SCAN", "starting_structure": "a calculated one from the Alexandria database"}, "values": {"filled_shells": {"Ba 5p": {"electrons_per_atom": 5.9, "centre_eV": -10.24, "lower_mark_eV": -10.6, "upper_mark_eV": -8.6}, "Zr 4d": {"electrons_per_atom": 1.9, "centre_eV": -2.96, "lower_mark_eV": -5.1, "upper_mark_eV": -1.5}, "Ti 3d": {"electrons_per_atom": 2.0, "centre_eV": -2.88, "lower_mark_eV": -3.9, "upper_mark_eV": -1.7}, "O 2p": {"electrons_per_atom": 5.1, "centre_eV": -1.91, "lower_mark_eV": -3.7, "upper_mark_eV": -0.5}}, "shares_within_0.3_eV_of_the_valence_band_top_percent": {"O 2p": 96, "Ba 5d": 2, "the rest": 2}, "shares_within_0.3_eV_of_the_conduction_band_bottom_percent": {"Ti 3d": 79, "Zr 4d": 13, "O 2p": 4, "Ba 5d": 3, "the rest": 1}, "shares_of_the_highest_filled_state_percent": {"O 2p": 99, "the rest": 1}, "shares_of_the_lowest_empty_state_percent": {"Ti 3d": 77, "Zr 4d": 16, "Ba 5d": 5, "O 2p": 1}}, "ground_state": {"method": "r²SCAN", "program": "our DFT code", "energy_above_hull_meV_per_atom": 6, "magnetic_order": "none"}, "notes_on_the_results": {"notes": ["The highest energy at which Ba 5p holds most of the states is −9.85 eV, and the next band begins 5.60 eV above that."]}, "run_times": {"this_property": ["Our DFT code, r²SCAN single point with density of states, 2 runs (15 atoms, 100 k-points, 968-point k-mesh for the density of states): 14 to 15 s each on 16 vCPUs (AMD EPYC).", "Of these, the runs added for the analysis of the shells (methods run: r²SCAN) used 4.0 vCPU-minutes.", "Of these, the runs added for the analysis of the band edges (methods run: r²SCAN) used 3.7 vCPU-minutes.", "A calculation may also rest on runs that weren't added for it."]}}